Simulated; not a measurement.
{"formula": "ZrMnSi", "space_group": "Pnma", "property": "magnetic moments under pressure", "method": {"name": "r²SCAN, from cells of slightly less and more volume with the shape and atoms relaxed, at 0 K", "program": "dft", "known_error": "In our tests of r²SCAN on three strongly magnetic metals, the net moment's fall with pressure was within 12% of the measured one in two of them, but three times too small in YFe₂, and in 29 crystals whose d ln m/d ln V was 1 or more, another meta-GGA found no magnetic order in half, and typically differed by a factor of two in the rest."}, "notes": ["r²SCAN can give V, Cr or Mn moments that are too large, or that the real metal lacks, and may then make it far too soft. In one test, on ten metals in which a third or more of the atoms were of those elements and had at least 1 μB, three bulk moduli were 24 to 43% below the measured ones, and the rest within 18%.", "The remaining notes are on the crystal's structure and ground state.", "r²SCAN can give a metal moments that are too large, or that the real one lacks, and can choose the wrong order.", "r²SCAN's large moments on Mn made several metals' volumes over 5% too large in our tests."], "caution": "The crystal's structure or ground state is in some doubt; see the notes after the results.", "structure": {"cell": {"a": 6.556, "b": 3.859, "c": 7.702}, "sites": [["Zr", "4c", 0.0228, 0.25, 0.1773], ["Mn", "4c", 0.1459, 0.25, 0.5613], ["Si", "4c", 0.2712, 0.25, 0.8741]], "relaxed_in": "r²SCAN", "starting_structure": "a calculated one from the Materials Project"}, "values": {"log_moment_slope_with_log_volume": 1.05, "hydrostatic_bulk_modulus_GPa": 127}, "ground_state": {"method": "r²SCAN", "program": "dft", "energy_above_hull_meV_per_atom": 0, "magnetic_order": "antiferromagnetic"}, "notes_on_the_results": {"notes": ["With 2% less and more volume (steps of 0.02 in ln V), and the shape and atoms relaxed, in the same magnetic order, the pressure changes by +2.65 and −2.44 GPa, which is a bulk modulus of 127 GPa. Each 1% of volume changes a by 0.32%, b by 0.30% and c by 0.38%.", "The integral of the spin density's size, which is 1.33 μB per atom, changes by −2.15% when squeezed and by +2.05% when stretched, so d ln m/d ln V is 1.05.", "The remaining notes are on the crystal's structure and ground state.", "Only estimates put some other structures of this formula higher, so one may still be lower. They rest partly on a stored DFT result in the DFT code's r²SCAN+rVV10, shifted by a fit to the scale of the DFT code's r²SCAN, and partly on a structure that a learned potential relaxed, and DFT didn't."]}, "run_times": {"this_property": ["r²SCAN relaxation in a fixed cell, 6 runs (12 atoms, 480 k-points, spin-polarised): from 32 s (1 step) to 74 s (4 steps) on 16 vCPUs (AMD EPYC), summing to 5.4 min."]}}